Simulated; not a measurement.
{"formula": "HfTiRu2", "space_group": "Fm-3m", "property": "relaxed structure and formation energy", "method": {"name": "r²SCAN", "program": "dft", "known_error": "On alloys and other crystals with few anions or none in our tests, it missed measured formation enthalpies by 0.05 eV per atom and volumes by 1.5% on average. Its competing phases and elements may have used any of our builds. Put on one zero, their energies agreed within 0.13 meV per atom in nine of ten, but about one magnetic run in fifty ended in another state."}, "notes": ["A learned potential took the relaxation's first steps, and DFT finished it. No distortion of lower symmetry was looked for, except any that an order of spins or orbitals brings, so the crystal may be unstable against one.", "The values with spin–orbit coupling rest on a further run, with no atom moved. All the others leave it out.", "The hull is built from a list of measured and predicted phases of these elements, in the same method. Most of those were relaxed by a learned potential and then loosely by DFT, which in a few left the potential's cell as it was.", "In our tests the cohesive energies of 22 transition metals missed by 0.4 eV per atom on average, and a compound carries its elements' errors in proportion.", "The states at the Fermi level are averaged over about 0.1 eV.", "The formation energy is relative to hcp Hf, ω-Ti (lower in r²SCAN than its usual form) and hcp Ru."], "values": {"formation_energy_eV_per_atom": -0.817, "energy_above_hull_meV_per_atom": 35, "cohesive_energy_eV_per_atom": 6.73, "band_gap_eV": 0.0, "states_at_fermi_level_per_eV_per_atom": 0.16, "unenhanced_sommerfeld_coefficient_mJ_per_K2_per_mol_of_atoms": 0.37, "density_g_per_cm3": 11.35, "volume_Å3_per_atom": 15.67, "magnetic_order": "none", "formation_energy_with_spin_orbit_eV_per_atom": -0.821, "band_gap_with_spin_orbit_eV": 0.0, "states_at_fermi_level_with_spin_orbit_per_eV_per_atom": 0.16, "dimensions_of_bonding": 3, "is_polar": false, "nearest_neighbours_Å": {"Hf–Ru": 2.73, "Ti–Ru": 2.73}, "neighbours": {"Hf": "8 Ru at 2.73 Å and 6 Ti at 3.15 Å", "Ti": "8 Ru at 2.73 Å and 6 Hf at 3.15 Å", "Ru": "4 Hf at 2.73 Å, 4 Ti at 2.73 Å and 6 Ru at 3.15 Å"}, "lowest_mixture_of_other_formulas": [{"formula": "HfRu", "space_group": "Pm-3m", "share_of_atoms": 0.5, "formation_energy_eV_per_atom": -0.864, "structure_is_from": "the Materials Project"}, {"formula": "TiRu", "space_group": "Pm-3m", "share_of_atoms": 0.5, "formation_energy_eV_per_atom": -0.839, "structure_is_from": "the Materials Project"}], "energy_above_that_mixture_meV_per_atom": 35}, "structure": {"cell": {"a": 6.305}, "sites": [["Hf", "4a", 0, 0, 0], ["Ti", "4b", 0.5, 0.5, 0.5], ["Ru", "8c", 0.25, 0.25, 0.25]], "relaxed_in": "r²SCAN", "before_relaxation": {"source": "a calculated one from the Alexandria database", "space_group": "Fm-3m", "cell": {"a": 6.332}, "sites": [["Hf", "4a", 0, 0, 0], ["Ti", "4b", 0.5, 0.5, 0.5], ["Ru", "8c", 0.25, 0.25, 0.25]]}}, "notes_on_the_results": {"notes": ["Another structure of this formula, one from the Materials Project in space group P4/mmm, lies 5 meV per atom below the crystal, which counts as a tie, and has nearly the same volume.", "No lower state came from starting with parallel spins.", "It has no gap, as the valence and conduction bands overlap, by at least 0.50 eV.", "With spin–orbit coupling it has no gap, as the valence and conduction bands overlap by at least 0.48 eV. Without it there is none, as they overlap by at least 0.50 eV. The two overlaps come from different k-points, so a change in them needn't all be the coupling's."]}, "run_times": {"relaxation_and_ground_state": ["The learned potential PET-MAD, first guess at the structure, which DFT may not use (4 atoms): 11 s on 4 vCPUs (AMD EPYC).", "r²SCAN single point, 4 runs (4 atoms): from 4 s (8×8×8 k-mesh, light settings) to 6 s (8×8×8 k-mesh, spin-polarised, light settings) on 4 vCPUs (AMD EPYC), summing to 21 s.", "r²SCAN relaxation, 2 runs (4 atoms, 5 steps): 9 s (9×9×9 k-mesh) and 12 s (15×15×15 k-mesh) on 4 vCPUs (AMD EPYC).", "r²SCAN single point with band energies, 4 runs (4 atoms, 9×9×9 k-mesh): from 4 s (bands at 17 k-points) to 16 s (bands at 379 k-points) on 4 vCPUs (AMD EPYC), summing to 33 s.", "r²SCAN single point with density of states (4 atoms, 13×13×13 k-mesh): 9 s on 4 vCPUs (AMD EPYC).", "r²SCAN+SOC single point with density of states (4 atoms, 13×13×13 k-mesh): 9 s on 16 vCPUs (AMD EPYC).", "r²SCAN+SOC single point with band energies (4 atoms, 13×13×13 k-mesh, bands at 10 k-points): 19 s on 4 vCPUs (AMD EPYC).", "Together these used 10 vCPU-minutes."]}}